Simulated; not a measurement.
{"formula": "GeSe2", "space_group": "P2_1/c", "property": "point defect", "of": {"defect": "interstitial Ge"}, "method": {"name": "DD-RSH-CAM supercell at one k-point, with the atoms relaxed from where r²SCAN+rVV10 left them after a search in PBEsol, and corrected for its size, with r²SCAN+rVV10's changes of energy in a larger supercell of 192 atoms", "program": "VASP 6.6.1, with our DFT code for the band gap and the permittivities, and pydefect 0.10.1 for the correction", "known_error": "This sort of defect wasn't checked systematically, but donors' levels deeper than 0.1 eV were 0.4 eV from measured ones on average, and anion vacancies' 0.2 eV; those tests had no larger supercell and no relaxation in the hybrid."}, "notes": ["Charges from +4 to 0 were calculated, in a supercell of 96 atoms whose images lie 13.7 Å apart. There, at one mean-value k-point, away from Γ, VASP relaxed 108 defect structures with PBEsol, and then, with r²SCAN+rVV10, the best at each charge that the defect held. A relaxation stops, often at its first step in the second functional, once it is predicted to gain under 4 meV more in the first or 8 meV in the second, and that gain is counted. One that runs out of steps may have up to 50 meV left. The size correction (after Kumagai and Oba) uses a static permittivity of 5.4 to 9.5 by axis.", "Each charge's spin was chosen in PBEsol, at a k-point that splits degenerate levels, so a higher one may be the true one. Only its likeliest places were calculated, so a lower one may have been missed. Only the nearest neighbours are listed, so longer bonds may be left out.", "The remaining notes are on the crystal's structure and ground state.", "A real form can lie above another if it is made at high pressure or temperature. DFT can also misrank two forms, as r²SCAN puts rutile above anatase, and hcp Co above bcc.", "The gap in r²SCAN+rVV10 is typically 20 to 30% too narrow, by our tests."], "caution": "Some of these results are doubtful; see the notes after them.", "values": {"host_band_gap_eV": 3.25, "stable_charges": [2, 0], "further_charges_may_be_stable": true, "transition_levels": [{"charges": "+2/0", "above_valence_band_eV": 1.59, "below_conduction_band_eV": 1.66}]}, "structure": {"cell": {"a": 7.035, "b": 16.937, "c": 11.844, "beta": 90.84}, "sites": [["Ge", "4e", 0.1708, 0.1492, 0.2772], ["Ge", "4e", 0.1592, 0.5005, 0.2994], ["Ge", "4e", 0.342, 0.1537, 0.7216], ["Ge", "4e", 0.326, 0.6903, 0.2269], ["Se", "4e", 0.0824, 0.6605, 0.0948], ["Se", "4e", 0.1585, 0.2449, 0.1334], ["Se", "4e", 0.174, 0.0223, 0.1927], ["Se", "4e", 0.2296, 0.116, 0.9019], ["Se", "4e", 0.2774, 0.0358, 0.6195], ["Se", "4e", 0.326, 0.6775, 0.791], ["Se", "4e", 0.3278, 0.6071, 0.3863], ["Se", "4e", 0.4259, 0.1705, 0.4034]], "relaxed_in": "r²SCAN+rVV10", "starting_structure": "a calculated one from the Materials Project"}, "ground_state": {"method": "r²SCAN+rVV10", "program": "our DFT code", "energy_above_hull_meV_per_atom": 9, "magnetic_order": "none"}, "notes_on_the_results": {"notes": ["VASP then relaxed the perfect cell and five of the defect's structures in DD-RSH-CAM, on the same lattice but without dispersion forces. The perfect cell's atoms moved by up to 0.10 Å, which gained 1.07 eV, and the defect's structures were given the same moves beforehand. The valence-band top is the perfect cell's highest level, moved by r²SCAN's step from its k-point to the true top. The gap of 3.25 eV is DD-RSH-CAM's by our DFT code on r²SCAN's structure, plus the 0.24 eV by which relaxing widened it at the cell's k-point. DD-RSH-CAM's share of exact exchange falls from 100% at short range to 17% at long range, which is the inverse of the crystal's electronic permittivity, and is half way between at 0.4 Å.", "With r²SCAN+rVV10, VASP also relaxed the states that are stable or nearly so in a larger supercell, of 192 atoms whose images lie 18.3 Å apart, and corrected them likewise. That changed their energies by −0.04 eV at +2, −0.02 eV at +1 and −0.05 eV at 0. DD-RSH-CAM wasn't run in that cell, and its energies at those charges are given the same changes.", "As the Fermi level rises through the gap, the defect's charge goes from +2 to 0. (+2/0) lies 1.59 eV above the valence-band top and 1.66 eV below the conduction-band bottom. It takes more than one electron at once (negative U), and there the charge +1 lies 0.26 eV higher. No negative state was found to be stable in the gap.", "Counting from the valence-band top, the study from r²SCAN+rVV10's energies, in HSE06's gap of 2.4 eV, has (+2/0) at 1.07 eV. That puts (+2/0) 1.37 eV below HSE06's conduction-band bottom.", "At a charge of +2, it has 4 Se at 2.63 to 2.97 Å, and one Se atom has moved 0.7 Å off its site. At a charge of 0, it has 3 Se at 2.52 to 2.56 Å, and one Ge atom has moved 1.2 Å away from it.", "At a charge of +4 it can rearrange, but the best such structure that was found misses being stable by 0.49 eV where it comes nearest: it has 4 Se at 2.28 to 2.45 Å, and one Ge atom has moved 1.0 Å away from it.", "The defect's own relaxation in DD-RSH-CAM gained 0.15 eV at +4, 0.10 eV at +3, 0.08 eV at +2, 0.08 eV at +1 and 0.13 eV at 0.", "The following capture's numbers are only for information, and aren't settled, since one of its two states isn't counted as stable. At a charge of +1 the defect can capture a hole from the valence-band top, which frees 1.84 eV. The atoms then move, by 11.2 amu^½ Å in mass-weighted distance, and give 0.53 eV to phonons, so the emission peaks at 1.31 eV. Of that relaxation, 0.04 eV is the correction for the cell's size, mostly for the ions' polarisation beyond it. The motion and its forces are only those within the cell. By the forces that set off that motion, the phonons' mean energy is 19 meV, and so the Huang–Rhys factor is 29. That makes the band 0.23 eV wide at half its height in the cold, and 0.40 eV at 300 K. The two states' parabolas cross 0.81 eV up, which is the classical barrier to capture without light. Any error in DD-RSH-CAM's gap passes into these energies. This capture is at the level (+2/+1), 1.84 eV above the valence-band top and 1.41 eV below the conduction-band bottom. That isn't among the levels above, since the state at a charge of +1 misses being stable by 0.26 eV where it comes nearest. In that state, with one unpaired electron and 49% of the atoms' spin on two Ge, it has 4 Se at 2.50 to 2.99 Å.", "No run was made at a negative charge, since the search stops where PBEsol shows no level of the defect's own for more electrons, so such a state isn't ruled out.", "The remaining notes are on the crystal's structure and ground state.", "The crystal lies 9 meV per atom above another structure of this formula, one from the Materials Project in space group I-42d, whose strongest bonds, judged by their lengths, form a three-dimensional network."]}, "run_times": {"this_property": ["Our DFT code, r²SCAN DFPT permittivity and Born charges with their ground state (48 atoms, 12 k-points, 30-point k-mesh for the density and further k-points of its own for the field's response): 14 min on 16 vCPUs (Intel Xeon).", "Our DFT code, RPA@r²SCAN dielectric matrix at one q-point with its ground state (48 atoms, 2 k-points, 5,887 empty bands, 100 eV screening cutoff): 29 min on 16 vCPUs (Intel Xeon).", "Our DFT code, DD-RSH-CAM single point (48 atoms, 4 k-points): 12 min on 32 vCPUs (Intel Xeon).", "Our DFT code, DD-RSH-CAM's screened stand-in single point with band energies (48 atoms, 4 k-points, bands at 2 k-points): 99 min on 32 vCPUs (Intel Xeon).", "Our DFT code, r²SCAN single point (48 atoms, 8 k-points): 43 s on 4 vCPUs (AMD EPYC 9R45).", "Our DFT code, r²SCAN single point (48 atoms, 36 k-points): 36 s on 16 vCPUs (AMD EPYC).", "Our DFT code, r²SCAN single point with band energies, 4 runs (48 atoms): from 37 s (8 k-points, bands at 10 k-points) to 62 s (8 k-points, bands at 27 k-points) on 16 vCPUs (Intel Xeon), summing to 3.1 min.", "Our DFT code, HSE06 single point with band energies (48 atoms, 4 k-points, bands at 2 k-points): 50 min on 32 vCPUs (AMD EPYC).", "Our DFT code, r²SCAN DFPT Γ-point phonons, permittivity and Born charges with their ground state (48 atoms, 12 k-points, 30-point k-mesh for the density and further k-points of its own for the field's response): 30 min on 16 vCPUs (Intel Xeon).", "pydefect, finite-size charge corrections, 86 runs: 2 to 4 s each on 4 vCPUs, summing to 3.2 min.", "Its runs, timed or not, include those on the perfect crystal, and the semilocal search for the defect's structures."]}}